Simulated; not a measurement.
{"formula": "YBiMg2O6", "space_group": "R3", "property": "dielectric response", "method": {"name": "r²SCAN perturbation theory, at 0 K", "program": "dft", "known_error": "In our tests of r²SCAN on salts of Pb or Bi, without spin–orbit coupling, the static permittivity was typically 17% from the measured one and up to 68% (12 crystals), and no electronic permittivity under 10 was compared with a measurement."}, "notes": ["r²SCAN can greatly overstate the polar distortion of a salt of Pb or Bi, and the frequencies and the static permittivity may then be well off.", "The indices and the reflectance, at normal incidence, hold well below the gap and above the vibrations, and the polarisability is by Clausius and Mossotti's relation. A single permittivity is a mean over directions, and the single index and the reflectance follow from the mean electronic permittivity. The principal indices are listed lowest first, and the birefringence is their spread.", "Tensors have x along a and y in the plane of a and b, and a Born tensor is that of the atom at its site's listed position, with a row for each direction of the field. An element's sites are numbered in the structure's order.", "The listed frequencies are harmonic, at Γ and transverse, with each degenerate set given once. Stability away from Γ wasn't calculated.", "The static permittivity is for a cell that keeps its shape, so it leaves out any part from a piezoelectric strain.", "The remaining notes are on the crystal's structure and ground state.", "The gap in r²SCAN is typically 20 to 30% too narrow, by our tests."], "values": {"static_permittivity": 12.6, "electronic_permittivity": 4.19, "ionic_permittivity": 8.4, "refractive_index": 2.05, "principal_refractive_indices": [2.012, 2.066, 2.066], "birefringence": 0.053, "reflectance_below_the_gap": 0.118, "electronic_polarisability_Å3_per_formula_unit": 15.0, "static_permittivity_tensor": [[12.0, 0, 0], [0, 12.0, 0], [0, 0, 13.9]], "electronic_permittivity_tensor": [[4.27, 0, 0], [0, 4.27, 0], [0, 0, 4.05]], "born_charges_e": [{"site": "Y", "mean": 4.1, "tensor": [[4.14, -0.74, 0], [0.74, 4.14, 0], [0, 0, 4.01]]}, {"site": "Bi", "mean": 4.51, "tensor": [[4.53, 0.43, 0], [-0.43, 4.53, 0], [0, 0, 4.47]]}, {"site": "Mg1", "mean": 2.13, "tensor": [[2.02, 0.36, 0], [-0.36, 2.02, 0], [0, 0, 2.35]]}, {"site": "Mg2", "mean": 2.0, "tensor": [[2.21, -0.17, 0], [0.17, 2.21, 0], [0, 0, 1.57]]}, {"site": "O1", "mean": -2.12, "tensor": [[-2.2, 0.21, -0.6], [0.14, -2.06, 0.11], [-0.62, 0.09, -2.1]]}, {"site": "O2", "mean": -2.12, "tensor": [[-2.37, 0.28, -0.47], [0.27, -1.97, 0.34], [-0.46, 0.52, -2.03]]}], "infrared_active_frequencies_cm-1": [166, 188, 227, 252, 269, 295, 299, 340, 360, 379, 396, 422, 449, 482, 503, 550, 568, 621], "permittivity_that_each_adds": [0.2, 0.51, 1.56, 1.2, 0.22, 0.01, 0.71, 0.05, 0.93, 0.02, 0.7, 0.23, 1.34, 0.45, 0.1, 0.05, 0.12, 0.0], "other_optical_frequencies_cm-1": [], "highest_polar_longitudinal_frequency_cm-1": 652}, "structure": {"cell": {"a": 5.406, "c": 14.452}, "sites": [["Y", "3a", 0, 0, 0], ["Bi", "3a", 0, 0, 0.4885], ["Mg", "3a", 0, 0, 0.2814], ["Mg", "3a", 0, 0, 0.7844], ["O", "9b", 0.0056, 0.3105, 0.884], ["O", "9b", 0.028, 0.635, 0.0545]], "relaxed_in": "r²SCAN", "starting_structure": "a calculated one from the Alexandria database"}, "ground_state": {"method": "r²SCAN", "program": "dft", "energy_above_hull_meV_per_atom": 25, "magnetic_order": "none"}, "notes_on_the_results": {"notes": ["Of the 8.40 that the ions add to the mean permittivity, 1.56 comes from the vibration at 227 cm⁻¹ (kinetic energy 51% O, 22% Mg, 14% Bi and 13% Y), 1.34 from that at 449 cm⁻¹ (81% O and 18% Mg) and 1.20 from that at 252 cm⁻¹ (69% O and 23% Mg). The lowest vibration that adds 0.1 or more is at 166 cm⁻¹ (58% Y, 25% Bi and 14% Mg), and adds 0.20. The polar vibrations' mean frequency, weighted by what each adds and taken over inverse squares, is 283 cm⁻¹.", "The lowest optical vibration's kinetic energy is 58% Y, 25% Bi and 14% Mg, and the highest one's 100% O."]}, "run_times": {"this_property": ["r²SCAN DFPT Γ-point phonons, permittivity and Born charges with their ground state (10 atoms, 5×5×5 k-mesh, further k-points of its own for the field's response): 26 s on 16 vCPUs (AMD EPYC)."]}}